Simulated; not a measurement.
{"material": "amorphous SiO₂/largely crystalline HfO₂ with an oxide layer of 75% Tc and 25% Te", "family": "dipole layers between amorphous silica and largely crystalline hafnia", "design": {"dopant": "Te", "codopant": "Tc", "share": 75}, "added_cations_1e14_per_cm2": {"Tc": 5.44, "Te": 1.81}, "method": "Learned potentials made this structure. NEP89 quenched the two films, and PET-MAD relaxed them, and then, with every mass set to 25 u, melted the middle of the stack at 5000 K, held it at 3200 K for 4.5 ps, cooled it to 1400 K in 9 ps and then to 100 K, and relaxed it. r²SCAN at 500 eV (PAW, Γ point, dipole correction) then relaxed it for up to 12 steps, towards 0.12 eV/Å. Atoms tagged 0 stayed where the potentials put them, and those tagged 2 moved as one body. The undoped stacks' and crystalline oxides' values were calculated beforehand in the DFT code, with the same PAW files. A threshold shift is the vacuum step of a blank, which is the same stack with a layer of HfO₂, less this stack's. In trials with Tc alone, no chain of bonds joined the silica to the hafnia in 8 of 11 cells. The shift of such a cell is that of two separate faces with the oxide between them, and not of a bonded gate stack.", "check_against_measurements": "This method missed its check: for six elements, differences between mean shifts were 0.32 V off, where 0.25 was allowed and predicting no change gives 0.44. That supports a large change's direction, and not its size. The other quantities are unchecked. No measured shift was compared for Tc. No measured shift was compared for Te.", "limits": "There is no silicon channel, gate metal or fixed charge, and the layer was put at the interface by hand. The potentials have no explicit long-range electrostatics. PET-MAD's energies favour large dipoles more than r²SCAN's do, so it probably exaggerates differences between layers. The slab's free faces can set its gap. The melt's height is fixed by an assumed volume for each oxide, which the added thickness mostly repeats.", "note": "This is one small glass. Its step scatters from glass to glass by 0.6 to 1.2 V, depending on the layer, so only the mean of many is a prediction. A state's shares are as the DFT code divides it among the atoms, and another division would give other shares.", "zero_of_the_shifts": "The blank only adds HfO₂ to HfO₂, which should shift nothing, yet its vacuum step lies 0.26 ± 0.05 V from that of the stack with no layer, for an unknown cause. So the zero of these shifts is unsure by about that much, and those from the blank were mostly more negative than the measured ones.", "left_out_of_the_mean_because": "the gap was under 0.2 eV", "r2SCAN": {"vacuum_step_hafnia_less_silica_eV": -2.436, "slab_gap_eV": 0.025, "highest_filled_state_shares": {"Si": 0.05, "O": 0.95, "Hf": 0.0, "Te": 0.0, "Tc": 0.0}, "lowest_empty_state_shares": {"Si": 0.0, "O": 0.44, "Hf": 0.03, "Te": 0.0, "Tc": 0.52}, "threshold_shift_V": 0.353, "largest_force_left_eV_per_angstrom": 1.153, "dopants": {"Tc": {"effective_coordination_number": 4.05, "oxygen_bond_angstrom": 1.742, "share_of_its_oxygens_on_Si": 0.12, "share_of_its_oxygens_on_Hf": 0.35}, "Te": {"effective_coordination_number": 2.98, "oxygen_bond_angstrom": 1.894, "share_of_its_oxygens_on_Si": 0.5, "share_of_its_oxygens_on_Hf": 0.5}}, "Si_O_Si_bridges": 45, "oxygens_on_one_Si": 7, "O_O_bonds": 0}, "structure_from_the_learned_potentials": {"cell_angstrom": [10.5, 10.5, 32.0], "elements": "Si Si Si O O Si O Si O O O O O Si O Si O Si O O O Si O O Si O O O O O Si Si Si O Si Si O Si O O O O Si O Si O O O O O Si Si O O O Si Si O O O Si O O Si O O O O O O O O Hf O O O Hf O O O O O O O O O O O Hf Hf O O O O Hf O Hf Hf Hf Hf Hf O O O O Hf O Hf O Hf Hf O O O O Hf O O Hf O Hf Hf Hf O O Hf Hf O Hf Hf O O O O Hf O O O O O O O O O Te O O Tc Tc O O O O O O O Tc Tc Te O O O O O O O O Tc O O O O O O Tc O O", "tags": "100000100111101010100010000011111100110000011010001111111110111101101000122212212212222111111221112121211212122211211122211221112212212111221221111111111111111111111111111111111", "positions_angstrom": [[4.088, 5.043, 11.766], [4.351, 6.326, 8.908], [2.448, 8.462, 8.059], [2.838, 4.144, 6.219], [7.627, 9.33, 5.361], [5.653, 1.527, 7.808], [5.176, 0.717, 9.091], [7.677, 0.293, 6.056], [6.146, 0.677, 6.489], [9.959, 5.041, 13.03], [7.619, 6.882, 12.556], [3.98, 6.028, 10.465], [3.616, 8.285, 12.82], [7.079, 5.138, 6.161], [8.204, 9.3, 11.493], [1.261, 4.443, 6.469], [0.399, 6.173, 10.16], [0.442, 7.311, 6.41], [3.868, 9.967, 11.025], [1.574, 8.473, 6.675], [0.241, 3.421, 5.668], [9.214, 2.897, 5.984], [7.756, 4.195, 11.988], [8.537, 1.519, 5.325], [8.112, 7.9, 5.991], [5.745, 7.101, 8.749], [7.882, 7.853, 7.612], [10.353, 6.924, 7.86], [1.778, 1.896, 12.285], [3.915, 3.43, 11.518], [0.177, 7.543, 9.33], [9.314, 10.042, 10.546], [7.048, 5.379, 12.866], [9.74, 3.968, 10.369], [7.291, 6.694, 8.601], [4.309, 4.074, 6.897], [5.811, 8.277, 11.271], [7.364, 7.9, 11.332], [3.362, 9.729, 8.407], [4.557, 2.524, 7.21], [8.149, 4.062, 5.6], [8.451, 0.153, 7.473], [8.473, 1.536, 8.342], [9.699, 8.788, 9.612], [3.753, 0.216, 9.638], [7.405, 5.312, 7.753], [1.575, 8.325, 9.393], [3.285, 7.091, 7.973], [7.002, 2.208, 8.412], [9.685, 7.836, 5.557], [4.789, 9.237, 12.156], [9.34, 3.909, 11.957], [7.879, 6.926, 10.079], [4.428, 0.963, 19.137], [9.736, 2.434, 12.524], [0.318, 1.223, 12.536], [2.581, 2.63, 11.052], [8.869, 0.914, 9.789], [10.198, 0.735, 16.775], [4.376, 4.826, 8.332], [9.258, 5.672, 14.384], [5.528, 5.228, 12.457], [1.74, 3.868, 10.462], [0.572, 4.619, 9.672], [0.984, 4.418, 8.088], [2.814, 1.527, 9.879], [2.988, 5.538, 12.859], [9.368, 2.627, 7.582], [0.07, 0.096, 11.4], [7.318, 6.586, 5.427], [1.026, 5.926, 5.831], [5.529, 4.662, 5.972], [1.501, 9.901, 22.56], [3.878, 6.353, 24.853], [6.366, 1.107, 26.612], [3.879, 9.852, 24.854], [7.415, 3.194, 18.94], [6.408, 6.353, 24.655], [1.161, 6.349, 24.676], [2.084, 2.059, 20.405], [6.365, 4.604, 26.609], [3.566, 1.099, 26.673], [5.894, 4.201, 19.459], [8.806, 8.101, 26.675], [1.12, 4.6, 26.632], [6.366, 8.109, 26.605], [9.135, 2.846, 24.861], [9.744, 8.326, 19.817], [6.446, 2.798, 22.5], [4.05, 8.124, 21.379], [5.282, 8.064, 23.038], [3.0, 6.41, 21.053], [2.251, 4.819, 15.905], [6.408, 9.86, 24.651], [2.417, 6.35, 26.256], [0.823, 5.867, 17.97], [1.679, 6.136, 22.559], [9.394, 4.762, 21.237], [10.253, 1.098, 25.155], [9.172, 1.13, 21.384], [7.658, 9.851, 26.24], [2.605, 1.13, 22.759], [1.162, 9.851, 24.675], [8.339, 9.755, 21.239], [5.312, 4.675, 22.93], [2.417, 2.848, 26.255], [0.125, 6.41, 21.314], [10.25, 4.598, 25.158], [7.813, 8.05, 22.818], [7.658, 6.351, 26.242], [2.417, 9.85, 26.256], [9.135, 9.849, 24.859], [10.361, 8.456, 22.799], [5.926, 10.268, 16.982], [6.41, 2.849, 24.652], [1.345, 2.779, 22.536], [0.421, 8.453, 12.986], [7.758, 1.17, 22.871], [7.658, 2.847, 26.241], [3.566, 8.1, 26.672], [4.997, 4.602, 25.136], [4.353, 4.78, 20.791], [6.681, 6.313, 22.55], [1.162, 2.844, 24.673], [3.881, 2.851, 24.857], [6.743, 9.85, 22.601], [4.054, 0.922, 21.23], [0.415, 10.443, 20.839], [4.996, 8.104, 25.134], [4.998, 1.102, 25.135], [2.61, 4.297, 22.169], [1.121, 8.102, 26.633], [8.804, 4.597, 26.673], [4.194, 8.149, 19.205], [10.251, 8.1, 25.158], [8.849, 4.392, 19.352], [0.007, 1.022, 23.043], [5.739, 6.57, 17.498], [1.122, 1.102, 26.632], [8.808, 1.097, 26.674], [10.227, 2.925, 21.331], [9.136, 6.35, 24.863], [3.564, 4.602, 26.67], [5.266, 1.045, 22.999], [3.341, 6.96, 14.168], [3.616, 5.325, 18.815], [5.019, 6.652, 14.728], [9.274, 7.991, 21.364], [8.57, 0.319, 16.821], [7.796, 4.472, 22.431], [9.719, 1.492, 19.295], [3.145, 0.035, 16.796], [0.186, 4.615, 23.076], [3.172, 7.287, 16.822], [7.718, 1.855, 17.221], [4.78, 2.272, 16.714], [4.574, 0.734, 17.378], [0.845, 4.658, 16.813], [1.019, 0.942, 19.275], [8.56, 9.867, 15.283], [7.693, 5.214, 14.372], [5.399, 9.827, 21.127], [8.179, 6.538, 21.015], [2.846, 9.753, 20.993], [9.458, 7.268, 14.691], [4.79, 2.811, 21.27], [5.479, 6.48, 20.982], [4.194, 6.818, 18.079], [0.873, 3.143, 17.584], [2.476, 8.073, 22.846], [5.533, 10.192, 13.159], [9.919, 4.867, 15.684], [0.074, 0.343, 13.913], [8.395, 9.747, 18.084], [10.252, 9.02, 14.412], [7.487, 2.246, 20.668], [0.894, 8.913, 15.614]]}, "structure_after_r2SCAN": {"cell_angstrom": [10.5, 10.5, 32.0], "elements": "Si Si Si O O Si O Si O O O O O Si O Si O Si O O O Si O O Si O O O O O Si Si Si O Si Si O Si O O O O Si O Si O O O O O Si Si O O O Si Si O O O Si O O Si O O O O O O O O Hf O O O Hf O O O O O O O O O O O Hf Hf O O O O Hf O Hf Hf Hf Hf Hf O O O O Hf O Hf O Hf Hf O O O O Hf O O Hf O Hf Hf Hf O O Hf Hf O Hf Hf O O O O Hf O O O O O O O O O Te O O Tc Tc O O O O O O O Tc Tc Te O O O O O O O O Tc O O O O O O Tc O O", "tags": "100000100111101010100010000011111100110000011010001111111110111101101000122212212212222111111221112121211212122211211122211221112212212111221221111111111111111111111111111111111", "positions_angstrom": [[4.316, 5.048, 11.71], [4.351, 6.326, 8.908], [2.448, 8.462, 8.059], [2.838, 4.144, 6.219], [7.627, 9.33, 5.361], [5.653, 1.527, 7.808], [5.232, 0.656, 9.085], [7.677, 0.293, 6.056], [6.146, 0.677, 6.489], [10.36, 4.84, 12.923], [7.871, 6.914, 12.597], [3.949, 6.048, 10.465], [4.135, 8.165, 13.022], [7.079, 5.138, 6.161], [8.414, 9.266, 11.526], [1.261, 4.443, 6.469], [0.373, 6.128, 10.156], [0.442, 7.311, 6.41], [3.937, 9.833, 11.038], [1.574, 8.473, 6.675], [0.241, 3.421, 5.668], [9.214, 2.897, 5.984], [7.952, 4.211, 12.217], [8.537, 1.519, 5.325], [8.112, 7.9, 5.991], [5.745, 7.101, 8.749], [7.882, 7.853, 7.612], [10.353, 6.924, 7.86], [1.923, 1.917, 12.273], [4.027, 3.453, 11.502], [0.192, 7.508, 9.323], [9.4, 10.044, 10.476], [7.214, 5.475, 13.047], [9.814, 3.833, 10.376], [7.291, 6.694, 8.601], [4.309, 4.074, 6.897], [6.025, 8.287, 11.251], [7.565, 7.869, 11.346], [3.362, 9.729, 8.407], [4.557, 2.524, 7.21], [8.149, 4.062, 5.6], [8.451, 0.153, 7.473], [8.473, 1.536, 8.342], [9.747, 8.805, 9.517], [3.828, 0.149, 9.666], [7.405, 5.312, 7.753], [1.604, 8.266, 9.406], [3.285, 7.091, 7.973], [7.002, 2.208, 8.412], [9.685, 7.836, 5.557], [5.012, 9.232, 12.122], [9.468, 3.778, 11.975], [7.952, 6.899, 10.058], [6.393, -0.298, 19.532], [9.827, 2.276, 12.543], [0.498, 1.167, 12.418], [2.702, 2.655, 11.024], [8.864, 0.916, 9.793], [11.653, -0.466, 17.137], [4.376, 4.826, 8.332], [9.759, 5.537, 14.264], [5.851, 5.247, 12.097], [1.826, 3.864, 10.434], [0.598, 4.575, 9.669], [0.984, 4.418, 8.088], [2.934, 1.487, 9.926], [3.444, 5.541, 13.038], [9.368, 2.627, 7.582], [0.231, 0.118, 11.229], [7.318, 6.586, 5.427], [1.026, 5.926, 5.831], [5.529, 4.662, 5.972], [3.591, 8.587, 23.051], [5.974, 5.044, 25.331], [8.461, -0.202, 27.09], [5.974, 8.544, 25.333], [9.531, 2.066, 19.484], [8.503, 5.045, 25.134], [3.256, 5.04, 25.155], [4.085, 0.675, 20.842], [8.46, 3.296, 27.088], [5.661, -0.21, 27.151], [8.012, 3.044, 20.024], [10.9, 6.792, 27.154], [3.215, 3.291, 27.111], [8.461, 6.801, 27.084], [11.23, 1.537, 25.339], [11.755, 7.051, 20.288], [8.504, 1.504, 22.962], [6.109, 6.809, 21.767], [7.326, 6.783, 23.492], [5.047, 5.092, 21.496], [2.793, 4.14, 15.63], [8.502, 8.551, 25.13], [4.512, 5.041, 26.734], [1.69, 5.256, 17.889], [3.762, 4.831, 23.034], [11.48, 3.468, 21.806], [12.348, -0.211, 25.634], [11.233, -0.15, 21.876], [9.753, 8.542, 26.718], [4.688, -0.181, 23.198], [3.257, 8.542, 25.153], [10.376, 8.445, 21.712], [7.371, 3.378, 23.392], [4.512, 1.54, 26.734], [2.172, 5.152, 21.84], [12.345, 3.289, 25.636], [9.876, 6.758, 23.333], [9.753, 5.042, 26.721], [4.512, 8.542, 26.735], [11.23, 8.54, 25.337], [12.412, 7.179, 23.293], [7.58, 9.36, 17.068], [8.505, 1.54, 25.131], [3.424, 1.461, 23.018], [0.73, 8.411, 12.375], [9.824, -0.127, 23.34], [9.753, 1.538, 26.72], [5.66, 6.791, 27.15], [7.092, 3.294, 25.615], [6.418, 3.492, 21.244], [8.722, 5.02, 23.04], [3.258, 1.536, 25.152], [5.976, 1.543, 25.335], [8.773, 8.553, 23.068], [6.12, -0.375, 21.65], [2.451, 9.075, 21.369], [7.091, 6.795, 25.612], [7.093, -0.206, 25.614], [4.674, 2.983, 22.651], [3.216, 6.793, 27.111], [10.899, 3.288, 27.152], [6.138, 6.652, 19.535], [12.346, 6.792, 25.636], [11.012, 3.186, 19.929], [2.09, -0.288, 23.526], [7.384, 5.172, 17.474], [3.217, -0.207, 27.111], [10.903, -0.212, 27.153], [12.277, 1.622, 21.856], [11.23, 5.041, 25.342], [5.659, 3.293, 27.149], [7.339, -0.273, 23.45], [4.3, 6.75, 14.293], [5.606, 3.899, 19.279], [6.075, 6.214, 14.284], [11.292, 6.714, 21.85], [10.003, -0.756, 17.171], [9.854, 3.187, 22.964], [11.805, 0.124, 19.775], [4.805, -0.84, 17.26], [2.291, 3.314, 23.565], [4.726, 5.688, 17.285], [9.326, 0.751, 17.888], [6.434, 1.391, 17.311], [6.308, -0.23, 17.755], [1.39, 4.25, 16.585], [3.05, -0.53, 19.792], [9.66, 9.314, 15.487], [8.187, 5.254, 14.429], [7.457, 8.527, 21.554], [10.233, 5.261, 21.506], [4.894, 8.444, 21.425], [10.23, 7.125, 14.38], [6.849, 1.5, 21.717], [7.544, 5.209, 21.475], [5.972, 5.351, 18.359], [0.919, 2.694, 17.125], [4.56, 6.755, 23.285], [5.75, 10.278, 13.029], [10.502, 4.908, 15.6], [0.508, 0.124, 13.748], [9.835, 8.424, 18.21], [11.013, 8.761, 14.0], [9.579, 1.02, 21.164], [1.988, 8.552, 14.732]]}, "run_times": ["melt and quench of 2 cells with the learned potential PET-MAD, 64 runs (177 atoms): 2,347 to 5,969 s each on 4 vCPUs (AMD EPYC, Intel Xeon).", "r²SCAN relaxation, 125 runs (177 atoms): 145 to 1,381 s each on 16 vCPUs (AMD EPYC, Intel Xeon).", "HSE06 single point, 3 runs (177 atoms): 746 to 1,164 s each on 16 vCPUs (AMD EPYC)."]}